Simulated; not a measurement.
{"formula": "InCrO3", "space_group": "R-3", "property": "magnetocrystalline anisotropy and orbital moments", "method": {"name": "r²SCAN with spin–orbit coupling, in the projected form, by second variation", "program": "dft", "known_error": "On insulators with first-row d³ or high-spin d⁵ ions in our tests, it missed the measured anisotropy by up to 0.35 meV per magnetic atom. On eight of those in the DFT code, second variation missed by up to 0.13 meV, which was half of that crystal's measured value, and gave the wrong sign for one with a tiny anisotropy. r²SCAN has no unique form for spins that can tilt. On 60 random magnets with small cells, in the DFT code but with older PAW data and coarser k-meshes, the spin–orbit part in its multicollinear form, which we trust less, differed from the projected form's by a median of 21%, and had the other sign for 6. In the projected form, second variation came within 10% of self-consistent runs for 56 of the 58 of those that had both."}, "notes": ["These values belong to the calculated collinear order, which may well not be the real one, and another order would have others.", "The anisotropy is for 0 K, and includes the dipolar energy. We haven't tested the orbital moments against measurements.", "The remaining notes are on the crystal's structure and ground state.", "In our tests on oxides, the gap in r²SCAN with a U missed measured ones by 0.5 eV on average, and was about as often too wide as too narrow.", "r²SCAN+U can choose the wrong magnetic order, or give one to a crystal that really has none."], "caution": "Some of these results are doubtful; see the notes after them.", "structure": {"cell": {"a": 5.242, "c": 14.137}, "sites": [["In", "6c", 0, 0, 0.1371], ["Cr", "6c", 0, 0, 0.3445], ["O", "18f", 0.0219, 0.3091, 0.255]], "relaxed_in": "r²SCAN+U (U = 1 eV on Cr)", "starting_structure": "a calculated one from the Alexandria database"}, "values": {"anisotropy_constant_MJ_per_m3": -0.028, "anisotropy_energy_meV_per_magnetic_atom": -0.0099, "easy_plane_at_right_angles_to": "c", "direction_is_clear_of_the_known_error": false, "spin_magnetisation_T": 0.62, "orbital_moments_μB": {"spins along c": {"Cr": -0.026}, "spins along a": {"Cr": -0.025}}}, "ground_state": {"method": "r²SCAN+U", "program": "dft", "energy_above_hull_meV_per_atom": 42, "magnetic_order": "ferromagnetic", "kind_of_order_is_decided_in_this_method": false}, "notes_on_the_results": {"notes": ["Spin–orbit coupling is added to the collinear state by second variation. In r²SCAN the spin moments within atomic spheres are Cr 2.45 μB. This calculation leaves out the U, so its moments and gap differ from the ground state's. Without spin–orbit coupling, and on a rough k-mesh, the gap is about 2.0 eV.", "The spins come out lying in the plane at right angles to c. Along c they cost 0.0099 meV per magnetic atom more, so K = −0.0283 MJ/m³. K is less than semilocal functionals usually miss by in an insulator, so which direction is easier isn't settled.", "In meV per magnetic atom, the energy along a less that along c is made of +0.0175 from spin–orbit coupling in second variation and −0.0274 from the dipolar fields between the atoms (without a sample's shape). Half the change in each element's spin–orbit energy is In −0.0022, Cr +0.0196, O +0.0000. That splits what two elements cause together equally between them, and would add up to the first part if second order were exact.", "Orbital moments are means over a site's atoms, projected on orthogonalised (Löwdin) atomic orbitals, in second variation, and positive where parallel to the atom's spin.", "The anisotropy field 2|K|/M would be 0.114 T, but no field, magnetic hardness or energy product is given as a value, since K's sign isn't settled.", "The dipolar part is summed over the spin density of the run without spin–orbit coupling. It leaves out each atom's field on itself, taking an atom to be all the points that lie nearest to it. With touching spheres as the atoms, it would be −0.0250 meV per magnetic atom, in place of −0.0274.", "In its projected form, r²SCAN sees the spin density only along the direction that is being tested, so a tilt of the spins away from that direction has no exchange field.", "The finest k-mesh has 784 points, with a smearing of 0.05 eV. The directions are compared by their free energies at that smearing. The PAW data and the cutoff, of 594 eV, are the defaults of the DFT code.", "The remaining notes are on the crystal's structure and ground state.", "The magnetic order is undecided, since the lowest states are too close to rank with confidence.", "The gap depends on the order: in r²SCAN+U and on the same k-points, another state, with opposed spins and no net moment, has a gap that is 0.29 eV wider."]}, "run_times": {"this_property": ["r²SCAN single point (10 atoms, 98 k-points, spin-polarised): 7 s on 4 vCPUs (Intel Xeon).", "NumPy and SciPy, dipolar sum over the spin density: 4 s on 4 vCPUs (Intel Xeon).", "r²SCAN single point with force-theorem magnetic anisotropy, continued from the converged state, 2 runs (10 atoms, 98 k-points, spin-polarised): 19 s and 51 s (784-point k-mesh for the non-self-consistent bands) on 4 vCPUs (Intel Xeon).", "Together these used 5.4 vCPU-minutes."]}}